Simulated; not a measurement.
{"formula": "SnS2", "space_group": "P6_3mc", "property": "Raman spectrum", "method": {"name": "harmonic modes at Γ, from force constants by displacements in r²SCAN+rVV10, and Born charges and Raman tensors by perturbation theory in r²SCAN, with Placzek's formula for a powder's areas at 532 nm and 300 K, off resonance", "program": "The DFT code, with our own scripts for the modes, their symmetries and their areas", "known_error": "In our tests on 40 insulators, half of 110 measured Raman lines were met within 1.4%, and nine in ten within 7%; the line of largest area was the one that is measured strongest in 8 of 10 crystals (whose spectra we took from memory), and no efficiency was set against a measured one."}, "notes": ["Strongest means of largest area. Widths aren't calculated, and a narrow line may stand taller.", "Only a few kinds of bond are examined in naming a mode's motion, so it may also stretch others.", "Polar modes are given at their transverse frequencies, with only the Raman area that is scattered within about 15 cm⁻¹ of those. Their longitudinal and oblique waves scatter at other frequencies, and are left out of the lines, the total and the shares.", "The values leave out spin–orbit coupling.", "The remaining notes are on the crystal's structure and ground state.", "The gap in r²SCAN+rVV10 is typically 20 to 30% too narrow, by our tests."], "caution": "Some of these results are doubtful; see the notes after them.", "structure": {"cell": {"a": 3.661, "c": 11.943}, "sites": [["Sn", "2b", "1/3", "2/3", 0], ["S", "2a", 0, 0, 0.1227], ["S", "2b", "1/3", "2/3", 0.3774]], "relaxed_in": "r²SCAN+rVV10", "starting_structure": "a calculated one from the Materials Project"}, "values": {"lines_allowed_by_symmetry": 7, "strongest_line_cm-1": 317, "strongest_line_percent_of_area": 98, "strongest_line_efficiency_1e-9_per_cm_per_sr": 6100, "total_efficiency_1e-9_per_cm_per_sr": 6200, "lines": [{"frequency_cm-1": 27, "symmetry": "E2", "area_percent_of_strongest": null, "kinetic_energy_and_motion": "Sn 68%, S 32%"}, {"frequency_cm-1": 199, "symmetry": "E2", "area_percent_of_strongest": "<1", "kinetic_energy_and_motion": "S 99%"}, {"frequency_cm-1": 206, "symmetry": "E1", "area_percent_of_strongest": 1, "kinetic_energy_and_motion": "S 96%"}, {"frequency_cm-1": 209, "symmetry": "E1", "area_percent_of_strongest": "<1", "kinetic_energy_and_motion": "S 69%, Sn 31%; stretches Sn–S"}, {"frequency_cm-1": 215, "symmetry": "E2", "area_percent_of_strongest": "<1", "kinetic_energy_and_motion": "S 69%, Sn 31%; stretches Sn–S"}, {"frequency_cm-1": 317, "symmetry": "A1", "area_percent_of_strongest": 100, "kinetic_energy_and_motion": "S 100%"}, {"frequency_cm-1": 344, "symmetry": "A1", "area_percent_of_strongest": "<1", "kinetic_energy_and_motion": "S 65%, Sn 35%; stretches Sn–S"}], "optical_modes_by_where_symmetry_allows_them": {"Raman": "3E2", "Raman and infrared": "2A1 + 2E1", "neither Raman nor infrared": "3B1"}, "mean_electronic_permittivity": 6.65}, "measured": ["Measured on SnS2 (P-3m1): electronic permittivity 7.6 (in the basal plane, infrared reflectivity).", "Measured on SnS2 (P-3m1): electronic permittivity 5.7 (along c)."], "ground_state": {"method": "r²SCAN+rVV10", "program": "dft", "energy_above_hull_meV_per_atom": 0, "magnetic_order": "none"}, "notes_on_the_results": {"notes": ["Its lines under 50 cm⁻¹ aren't counted among the strongest, in the shares or in the efficiencies. They lie close to the laser's own line, and their areas go nearly as the inverse square of an unsure frequency. As calculated, and in percent of the strongest line above 50 cm⁻¹, the area is 5 at 27 cm⁻¹.", "In the vibration at 317 cm⁻¹, with the largest move of an atom taken as 0.1 Å, the first-order changes of length include +0.05 to +0.06 Å for Sn–S (2.57 Å long).", "For the three strongest lines above 50 cm⁻¹, the sites with at least 15% of the kinetic energy are: S1 (52%) and S2 (48%) in the A1 line at 317 cm⁻¹; S1 (74%) and S2 (22%) in the E1 line at 206 cm⁻¹; S1 (62%) and S2 (37%) in the E2 line at 199 cm⁻¹. An element's sites are numbered in the structure's order.", "With a least direct gap of only 1.85 eV in r²SCAN+rVV10, the Raman strengths are rough, and in our test a gap of 1.2 eV gave ZnO the wrong strongest line. They grow fast as a gap narrows, so any error in the gap shows in them, and a laser of 2.33 eV that is near the real gap, or above it, gives other strengths, by resonance.", "A separate calculation of its harmonic spectrum, by frozen waves, found no imaginary mode at its own wavevectors."]}, "run_times": {"this_property": ["r²SCAN+rVV10 finite-difference Γ-point phonons with their ground state (6 atoms, 192 k-points): 13 s on 16 vCPUs (Intel Xeon).", "r²SCAN DFPT permittivity and Born charges with their ground state (6 atoms, 192 k-points, further k-points of its own for the field's response): 1.7 min on 4 vCPUs (Intel Xeon).", "r²SCAN DFPT Raman tensors and χ⁽²⁾ with their ground state (6 atoms, 98 k-points, 576-point k-mesh for the density and further k-points of its own for the field's response): 52 s on 16 vCPUs (AMD EPYC).", "Together these used 24 vCPU-minutes."]}}